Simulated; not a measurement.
{"formula": "MgS", "space_group": "Fm-3m", "property": "point defect", "of": {"defect": "Sc on Mg's site"}, "method": {"name": "r²SCAN supercell at one k-point, searched from several starting structures in PBEsol, corrected for its size, and set against HSE06's band edges", "program": "VASP 6.6.1, with our DFT code for the band edges and the permittivity, and pydefect 0.10.1 for the correction", "known_error": "Twenty donors' levels were 0.15 eV from measured ones on average, but the seven deeper than 0.1 eV were 0.4 off and the worst 1.4; formation energies were 0.5 eV off for Schottky and Frenkel pairs, nearly all in halides, and a like calculation of neutral oxygen vacancies was 0.8 eV off."}, "notes": ["Charges from +1 to −1 were calculated, in a supercell of 54 atoms whose images lie 11.0 Å apart. There, at one mean-value k-point, away from Γ, VASP relaxed eight defect structures with PBEsol, and then, with r²SCAN, the best at each charge that the defect held. A relaxation stops, often at its first step in the second functional, once it is predicted to gain under 4 meV more in the first or 8 meV in the second, and that gain is counted. One that runs out of steps may have up to 50 meV left. The size correction (after Kumagai and Oba) uses a static permittivity of 14.5.", "Aligned by the mean electrostatic potential, HSE06's valence-band top lies 0.43 eV below r²SCAN's, and its conduction-band bottom 0.06 eV below r²SCAN's, whose gap is 3.43 eV with the supercell's settings. Unless it is said below, a deep level stays put while those edges move, so its depth changes by that edge's shift.", "Where Sc has a partly filled d or f shell, its levels are less sure, since r²SCAN misplaces such a shell.", "The remaining notes are on the crystal's structure and ground state.", "The gap in r²SCAN is typically 20 to 30% too narrow, by our tests."], "caution": "Some of these results are doubtful; see the notes after them.", "structure": {"cell": {"a": 5.204}, "sites": [["Mg", "4a", 0, 0, 0], ["S", "4b", 0.5, 0.5, 0.5]], "relaxed_in": "r²SCAN", "starting_structure": "a measured one from the Crystallography Open Database"}, "values": {"host_band_gap_eV": 3.81, "stable_charges": [1, 0], "further_charges_may_be_stable": true, "transition_levels": [{"charges": "+1/0", "above_valence_band_eV": null, "below_conduction_band_eV": null}], "formation_energy_with_fermi_level_at_valence_band_top_eV": {"+1": -2.52, "0": null}, "formation_energy_with_fermi_level_in_mid_gap_eV": -0.61, "growth_for_these_energies": {"favours_the_defect": "most", "chemical_potentials_from_elements_at_0_K_eV": {"Sc": -1.14, "Mg": -0.25}, "in_equilibrium_with": ["solid ScS (structure by analogy)"]}, "unpaired_electrons": {"+1": 0, "0": 1}}, "ground_state": {"method": "r²SCAN", "program": "our DFT code", "energy_above_hull_meV_per_atom": 0, "magnetic_order": "none"}, "notes_on_the_results": {"notes": ["It isn't known whether the defect can turn negative.", "At a charge of +1, it has 6 S at 2.60 Å, where Mg had 6 S at 2.60 Å. At a charge of 0 the defect has the localised electron. 94% of its orbital is on one Sc. The Sc's 6 bonds to S, of 2.60 Å, lengthen by 0.05 Å.", "The following capture's numbers are only for information, and aren't settled, since the energy of one of its two charges isn't. At a charge of 0 the defect can capture a hole from the valence-band top, which frees 2.66 eV. The atoms then move, by 1.0 amu^½ Å in mass-weighted distance, and give 0.52 eV to phonons, so the emission peaks at 2.15 eV. Of that relaxation, 0.28 eV is the correction for the cell's size, mostly for the ions' polarisation beyond it. The motion and its forces are only those within the cell. By the forces that set off that motion, the phonons' mean energy is 44 meV, and so the Huang–Rhys factor is 12. That makes the band 0.35 eV wide at half its height in the cold, and 0.43 eV at 300 K. The two states' parabolas cross 2.2 eV up, which is the classical barrier to capture without light. Any error in HSE06's gap passes into these energies.", "At a charge of 0 the electron settles deeply on Sc, whose empty d levels r²SCAN may put far too low, so that charge's energy and levels aren't settled.", "These numbers aren't settled, and are only for information. With the Fermi level at the valence-band top, the formation energy came out at 0.15 eV at a charge of 0. A localised carrier's energy is from an orbital of the distorted cell without it, and moves with its band edge from r²SCAN to HSE06. Counted from the valence-band top, the runs put the level (+1/0) at 2.66 eV.", "With the Fermi level at the valence-band top, the formation energy is 5.37 eV at a charge of −1. By these runs that charge is never stable, and in a larger cell the defect may not keep it.", "With the Fermi level less than 2.52 eV above the valence-band top its energy is below zero, so it would form until it had pushed the Fermi level back.", "Only the nearest neighbours are listed, so longer bonds may be left out. HSE06 often makes so wide a gap too narrow, by a few tenths of an eV or, in the widest, by over 2 eV, so levels may lie further from one edge or both than is given, and one just inside the true gap may be missed. The edges' error also passes into the formation energies of charged states, and of those with a shallow or localised carrier.", "The remaining notes are on the crystal's structure and ground state.", "Learned potentials relaxed some other structures of this formula and put them higher, and DFT didn't calculate them, so one may still be lower."]}, "run_times": {"this_property": ["Our DFT code, r²SCAN single point (2 atoms, 6×6×6 k-mesh): 3 s on 4 vCPUs (Intel Xeon).", "Our DFT code, HSE06 single point with band energies (2 atoms, 5×5×5 k-mesh, bands at 3 k-points): 2 s on 16 vCPUs (AMD EPYC 9R45).", "Our DFT code, r²SCAN single point with band energies (2 atoms, 8×8×8 k-mesh, bands at 4 k-points): 6 s on 4 vCPUs (Intel Xeon).", "Our DFT code, r²SCAN DFPT Γ-point phonons, permittivity and Born charges with their ground state (2 atoms, 6×6×6 k-mesh, 6×6×6 k-mesh for the density and further k-points of its own for the field's response): 13 s on 4 vCPUs (Intel Xeon).", "pydefect, finite-size charge corrections, 13 runs: 2 to 3 s each on 4 vCPUs (AMD EPYC), summing to 27 s.", "Its runs, timed or not, include those on the perfect crystal, and any on an element, but not those behind its hull of competing phases."]}}